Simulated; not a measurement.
{"formula": "PdSe2", "space_group": "Pbca", "property": "an insulator's quasiparticle gap, as photoemission measures it", "method": {"name": "G₀W₀, starting from the crystal as relaxed in r²SCAN", "program": "dft", "settings": {"start": "HSE06"}, "as_run": ["G₀W₀ from HSE06, by the DFT code, on the structure that r²SCAN relaxed in the DFT code, with the screening's full dependence on frequency and without spin–orbit coupling or phonons."], "by_quantity": ["band gap, least direct gap: G₀W₀ from HSE06"], "in_general": "One step of many-body perturbation theory corrects a starting functional's band edges for screened exchange and correlation. Excitons, phonons and spin–orbit coupling, which usually lower absorption edges, are left out. Started from r²SCAN it averaged 0.1 eV above 24 simple solids' measured gaps, and started from HSE06 0.3, scattering by 0.2. From r²SCAN, shallow filled d levels left gaps too narrow, by 1.4 eV in CuCl and 0.5 in ZnO, probably partly because our basis is incomplete. The DFT code calculates the quasiparticle levels. Our own scripts extrapolate them in plane waves and k-points, interpolate the corrections onto the crystal's denser bands, and for heavy atoms may estimate spin–orbit coupling from its effect in r²SCAN."}, "notes": ["G₀W₀ from HSE06, by the DFT code, on the structure that r²SCAN relaxed in the DFT code, with the screening's full dependence on frequency and without spin–orbit coupling or phonons."], "caution": "Some of these results are doubtful; see the notes after them.", "structure": {"cell": {"a": 5.763, "b": 5.905, "c": 8.142}, "sites": [["Pd", "4a", 0, 0, 0], ["Se", "8c", 0.1113, 0.119, 0.4111]], "relaxed_in": "r²SCAN", "starting_structure": "a measured one from the Crystallography Open Database"}, "values": {"band_gap_by_G₀W₀_from_HSE06_in_eV": 1.18, "least_direct_gap_by_G₀W₀_from_HSE06_in_eV": 1.7, "excess_of_the_least_direct_gap_over_the_band_gap_by_G₀W₀_from_HSE06_in_eV": 0.51}, "notes_on_the_results": {"notes": ["Band gap by G₀W₀: 1.18 eV, indirect, from Γ to a point near k = (0.32, 0.41, 0). The least direct gap is 1.70 eV, at a point near k = (0.29, 0, 0). Here k is in the reciprocal axes of the conventional cell.", "In HSE06, G₀W₀'s two edge states lie 1.02 eV apart. With bare exact exchange in place of HSE06's exchange and correlation they would lie 6.4 eV apart, so screening takes back 5.2 eV. The quasiparticles' weights Z are 0.76 at the top and 0.77 at the bottom.", "Convergence: 27 k-points, with the screening and the empty bands cut off at 100 eV, give an unconverged 1.15 eV. Extrapolating the mesh, from 8 and 27 points, changes that by 0.00 eV. Extrapolating the basis, by runs with harder PAW files and cutoffs of up to 260 eV on a coarser mesh, and by a remainder that is fitted to higher cutoffs in small cells, changes it by +0.03 eV. An edge lies between the mesh's points, where the correction is interpolated. The numerical error is about ±0.07 eV, mostly from the basis.", "Spin–orbit coupling changes r²SCAN's gap by under 0.02 eV."], "on_the_method": {"caveats": ["An edge lies between the mesh's points, where the correction is interpolated. The numerical error is about ±0.07 eV, mostly from the basis."], "uncertainty_of_the_calculation": {"band gap": "0.07 eV"}}}, "run_times": {"this_calculation": ["G₀W₀@HSE06 quasiparticle energies with their ground state, 2 runs (12 atoms, 729 bands, 100 eV screening cutoff): 9.7 min (2 k-points) and 2.0 h (8 k-points) on 4 vCPUs (AMD EPYC).", "G₀W₀@HSE06 quasiparticle energies with their ground state, 4 runs (12 atoms): from 2.6 min (2 k-points, 777 bands, 105 eV screening cutoff) to 59 min (2 k-points, 2,738 bands, 260 eV screening cutoff) on 16 vCPUs, summing to 95 min.", "r²SCAN single point with band energies, 2 runs (12 atoms, 90 k-points): 12 s (bands at 8 k-points) and 12 s (bands at 3 k-points) on 4 vCPUs (AMD EPYC).", "r²SCAN+SOC single point with band energies (12 atoms, 72 k-points, with a search for the band edges over many further k-points): 8.7 min on 16 vCPUs (Intel Xeon).", "Together these used 36 vCPU-hours."]}}